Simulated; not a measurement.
{"formula": "NaLi3SiO4", "space_group": "I4_1/a", "property": "orbital make-up of the electronic states", "method": {"name": "r²SCAN, with Löwdin's projections of the states", "program": "our DFT code", "known_error": "In our tests on 61 crystals, our DFT code and VASP agreed within 0.05 eV on a centre and 1 point on a share nine times in ten, but another choice of orbitals often changes a share by 10 to 60% of itself, and typically moves a centre by 0.1 eV, or by 0.3 for an early metal's d and 0.7 for a metal's p."}, "notes": ["Our DFT code projects the states on free atoms' orbitals, made orthogonal by Löwdin's method, and our own script averages over energy, so counts and shares are approximate.", "A shell's centre is the mean energy of the middle 80% of its filled states, over all its element's atoms, and its marks are the means around their 10% and 90% points. Its count includes its share of the bonds, so a formally empty shell has one too.", "What a shell has below the lowest energy that is counted, as in the 2s bands of N, O and F, is left out, so its count can be short.", "Energies are from the valence-band top, and states are counted down to −12 eV. A shell may have gaps between its marks, so its centre is a mean and needn't be a level. Weight in a distant band can pull a mark far out, and the centre too.", "The shares of the highest filled and the lowest empty state are means over any states that are degenerate with them. Those within 0.3 eV can differ, since a flatter band nearby can outweigh that state.", "The remaining notes are on the crystal's structure and ground state.", "The gap in r²SCAN is typically 20 to 30% too narrow, by our tests."], "caution": "Some of these results are doubtful; see the notes after them.", "structure": {"origin_choice": 2, "cell": {"a": 10.731, "c": 12.571}, "sites": [["Na", "16f", 0.2214, 0.0136, 0.4046], ["Li", "16f", 0.0003, 0.385, 0.3212], ["Li", "16f", 0.0201, 0.092, 0.056], ["Li", "16f", 0.03, 0.0895, 0.5632], ["Si", "16f", 0.0383, 0.0691, 0.8054], ["O", "16f", 0.0397, 0.3982, 0.9138], ["O", "16f", 0.0519, 0.4234, 0.7009], ["O", "16f", 0.0829, 0.4235, 0.1834], ["O", "16f", 0.0951, 0.4138, 0.453]], "relaxed_in": "r²SCAN", "starting_structure": "a measured one from the Crystallography Open Database"}, "values": {"filled_shells": {"Si 3p": {"electrons_per_atom": 0.9, "centre_eV": -3.43, "lower_mark_eV": -3.9, "upper_mark_eV": -2.3}, "O 2p": {"electrons_per_atom": 5.3, "centre_eV": -1.82, "lower_mark_eV": -4.1, "upper_mark_eV": -0.3}}, "shares_within_0.3_eV_of_the_valence_band_top_percent": {"O 2p": 98, "the rest": 2}, "shares_within_0.3_eV_of_the_conduction_band_bottom_percent": {"O 2p": 3, "the rest": 97}, "shares_of_the_highest_filled_state_percent": {"O 2p": 99, "the rest": 1}, "shares_of_the_lowest_empty_state_percent": {"O 2p": 1, "the rest": 99}}, "ground_state": {"method": "r²SCAN", "program": "our DFT code", "energy_above_hull_meV_per_atom": 0, "magnetic_order": "none"}, "notes_on_the_results": {"notes": ["The rest of the states lies in shells that aren't named, such as most elements' outer s, or in no orbital, as between the atoms. At the conduction-band bottom it is so large that the named shells are a poor description. Most metals' empty p shells aren't projected on, so their neighbours' counts and shares take in part of that weight."]}, "run_times": {"this_property": ["Our DFT code, r²SCAN single point with density of states (72 atoms, 4×4×4 k-mesh, 8×8×8 k-mesh for the density of states): 2.2 min on 16 vCPUs (AMD EPYC)."]}}